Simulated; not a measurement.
{"formula": "CaSO4", "space_group": "Pnma", "property": "orbital make-up of the electronic states", "method": {"name": "r²SCAN, with Löwdin's projections of the states", "program": "our DFT code", "known_error": "In our tests on 61 crystals, our DFT code and VASP agreed within 0.05 eV on a centre and 1 point on a share nine times in ten, but another choice of orbitals often changes a share by 10 to 60% of itself, and typically moves a centre by 0.1 eV, or by 0.3 for an early metal's d and 0.7 for a metal's p."}, "notes": ["Our DFT code projects the states on free atoms' orbitals, made orthogonal by Löwdin's method, and our own script averages over energy, so counts and shares are approximate.", "A shell's centre is the mean energy of the middle 80% of its filled states, over all its element's atoms, and its marks are the means around their 10% and 90% points. Its count includes its share of the bonds, so a formally empty shell has one too.", "What a shell has below the lowest energy that is counted, as in the 2s bands of N, O and F, is left out, so its count can be short.", "Energies are from the valence-band top, and states are counted down to −12 eV. A shell may have gaps between its marks, so its centre is a mean and needn't be a level. Weight in a distant band can pull a mark far out, and the centre too.", "The shares of the highest filled and the lowest empty state are means over any states that are degenerate with them. Those within 0.3 eV can differ, since a flatter band nearby can outweigh that state.", "The rest of the states lies in shells that aren't named, such as most elements' outer s, or in no orbital, as between the atoms. At the lowest empty state it is so large that the named shells are a poor description. Most metals' empty p shells aren't projected on, so their neighbours' counts and shares take in part of that weight.", "The empty d shell of Ca is projected on for the shares, and not for the counts.", "The d shell of Ca is wide enough to take in part of the neighbours' states, so its weight in the filled states can be too high.", "The remaining notes are on the crystal's structure and ground state.", "The gap in r²SCAN is typically 20 to 30% too narrow, by our tests."], "structure": {"cell": {"a": 7.811, "b": 5.3, "c": 6.826}, "sites": [["Ca", "4c", 0.1924, 0.25, 0.1786], ["S", "4c", 0.0529, 0.25, 0.6772], ["O", "4c", 0.1991, 0.25, 0.54], ["O", "4c", 0.3884, 0.25, 0.9251], ["O", "8d", 0.0637, 0.0208, 0.8029]], "relaxed_in": "r²SCAN", "starting_structure": "a calculated one from the Materials Project"}, "values": {"filled_shells": {"S 3p": {"electrons_per_atom": 1.2, "centre_eV": -6.04, "lower_mark_eV": -6.5, "upper_mark_eV": -4.3}, "O 2p": {"electrons_per_atom": 5.0, "centre_eV": -2.75, "lower_mark_eV": -6.6, "upper_mark_eV": -0.3}}, "shares_within_0.3_eV_of_the_valence_band_top_percent": {"O 2p": 98, "Ca 3d": 1, "the rest": 1}, "shares_within_0.3_eV_of_the_conduction_band_bottom_percent": {"Ca 3d": 74, "S 3p": 4, "O 2p": 2, "the rest": 21}, "shares_of_the_highest_filled_state_percent": {"O 2p": 99, "the rest": 1}, "shares_of_the_lowest_empty_state_percent": {"Ca 3d": 29, "S 3p": 3, "O 2p": 1, "the rest": 67}}, "ground_state": {"method": "r²SCAN", "program": "our DFT code", "energy_above_hull_meV_per_atom": 44, "magnetic_order": "none"}, "notes_on_the_results": {"notes": ["The remaining notes are on the crystal's structure and ground state.", "The crystal lies 44 meV per atom above another structure of this formula, a measured one (COD 9017811) in space group Cmcm."]}, "run_times": {"this_property": ["Our DFT code, r²SCAN single point with density of states, 2 runs (24 atoms, 80 k-points, 616-point k-mesh for the density of states): 25 to 34 s each on 16 vCPUs (AMD EPYC).", "Of these, the runs added for the analysis of the shells (methods run: r²SCAN) used 9.1 vCPU-minutes.", "Of these, the runs added for the analysis of the band edges (methods run: r²SCAN) used 6.7 vCPU-minutes.", "A calculation may also rest on runs that weren't added for it."]}}